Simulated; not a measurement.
{"formula": "ZnNiVO(PO4)2", "space_group": "Pnma", "property": "effective masses", "method": {"name": "r²SCAN+U without spin–orbit coupling or phonons, as the bare bands' conductivity masses, averaged over each edge's carriers at 300 K", "program": "The DFT code and BoltzTraP2 26.3.1"}, "notes": ["A carrier's mass is the harmonic mean over directions.", "The distance to the next band is the least at one k-point, among the states within 0.1 eV of the edge.", "The moments are held in their order, which a real crystal may have lost at 300 K. Another order, even of nearly the same energy, can halve or double a heavy mass.", "Values are capped at 50 mₑ. A heavier mass is only rough, and the interpolation's noise can make it far too light.", "These masses can depend strongly on the U, and with the same U two codes differed by a quarter in one of our tests. Real carriers in such a crystal may hop as small polarons, which are left out.", "The remaining notes are on the crystal's structure and ground state.", "In our tests on oxides, the gap in r²SCAN with a U missed measured ones by 0.5 eV on average, and was about as often too wide as too narrow.", "r²SCAN+U can choose the wrong magnetic order, or give one to a crystal that really has none."], "caution": "Some of these results are doubtful; see the notes after them.", "values": {"electron_mass_mₑ": 8.5, "electron_masses_by_direction_mₑ": {"along b": 3.0, "along a": "over 50", "along c": "over 50"}, "electron_density_of_states_mass_mₑ": 10, "effective_density_of_conduction_states_at_300_K_per_cm3": 8.3e+20, "distance_to_the_next_conduction_band_of_its_spin_eV": 0.0, "hole_mass_mₑ": 10, "hole_masses_by_direction_mₑ": {"along b": 3.4, "along a": "over 50", "along c": "over 50"}, "hole_density_of_states_mass_mₑ": 10, "effective_density_of_valence_states_at_300_K_per_cm3": 8.1e+20, "distance_to_the_next_valence_band_of_its_spin_eV": 0.0}, "structure": {"cell": {"a": 13.941, "b": 6.179, "c": 7.365}, "sites": [["Zn", "4c", 0.2196, 0.25, 0.0682], ["Ni", "4a", 0, 0, 0], ["V", "4c", 0.1172, 0.25, 0.6486], ["P", "4c", 0.3063, 0.25, 0.6246], ["P", "4c", 0.4304, 0.25, 0.1456], ["O", "4c", 0.0111, 0.25, 0.4903], ["O", "4c", 0.0592, 0.25, 0.8514], ["O", "4c", 0.2296, 0.25, 0.4747], ["O", "4c", 0.2438, 0.25, 0.8004], ["O", "4c", 0.472, 0.25, 0.3371], ["O", "8d", 0.1396, 0.5602, 0.6209], ["O", "8d", 0.1359, 0.5361, 0.1161]], "relaxed_in": "r²SCAN+U (U = 2.4 eV on Ni and 1 eV on V)", "starting_structure": "a calculated one from the Materials Project"}, "ground_state": {"method": "r²SCAN+U", "program": "dft", "energy_above_hull_meV_per_atom": 38, "magnetic_order": "antiferromagnetic"}, "notes_on_the_results": {"notes": ["Electrons: 2.97 mₑ along b, 59 along a and over 9500 along c, with a harmonic mean of 8.47. Their density-of-states mass, with all bands and valleys, is 10.3 mₑ. At the edge's own wavevector, the next band of its spin lies 0.02 eV higher. Among the states within 0.1 eV of the edge, that vertical distance falls to zero.", "Holes: 3.43 mₑ along b, 110 along a and 2900 along c, with a harmonic mean of 9.96. Their density-of-states mass, with all bands and valleys, is 10.2 mₑ. At the edge's own wavevector, the next band of its spin lies 0.02 eV lower. Among the states within 0.1 eV of the edge, that vertical distance falls to zero.", "The gap of these bands, 1.83 eV, is well under HSE06's, 3.49, but HSE06 can overstate the gaps of such compounds, so either may be the nearer.", "The magnetic cell is twice as large as the crystal's primitive cell. That folds the bands, so the next band can be the same one, brought from another wavevector."], "on_the_method": {"known_error": "We have no test on magnets or on bands as narrow as its electrons' and holes', whose masses depend strongly on the functional and the U, and whose real carriers often hop as small polarons."}}, "run_times": {"this_property": ["r²SCAN+U single point with band energies, 10 runs (112 atoms, 32 k-points, spin-polarised): from 3.5 min (bands at 2 k-points) to 32 min (bands at 108 k-points) on 16 vCPUs, summing to 3.1 h.", "BoltzTraP2, band interpolation and Boltzmann transport (112 atoms, 24 bands, 147 irreducible k-points): 4 s on 4 vCPUs (AMD EPYC).", "Together these used 50 vCPU-hours."]}}